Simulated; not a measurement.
{"formula": "SrCu2GaSi", "space_group": "Imm2", "property": "orbital make-up of the electronic states", "method": {"name": "r²SCAN, with Löwdin's projections of the states", "program": "our DFT code", "known_error": "In our tests on 61 crystals, our DFT code and VASP agreed within 0.05 eV on a centre and 1 point on a share nine times in ten, but another choice of orbitals often changes a share by 10 to 60% of itself, and typically moves a centre by 0.1 eV, or by 0.3 for an early metal's d and 0.7 for a metal's p."}, "notes": ["Our DFT code projects the states on free atoms' orbitals, made orthogonal by Löwdin's method, and our own script averages over energy, so counts and shares are approximate.", "A shell's centre is the mean energy of the middle 80% of its filled states, over all its element's atoms, and its marks are the means around their 10% and 90% points. Its count includes its share of the bonds, so a formally empty shell has one too.", "Energies are from the Fermi level, and states are counted down to −12 eV, or −17 for Ga 4s, Ga 4p and Si 3p. A shell may have gaps between its marks, so its centre is a mean and needn't be a level. Weight in a distant band can pull a mark far out, and the centre too.", "Densities of states are of both spins, and are converged to about 5%, except beside narrow peaks and in dips. Those at the Fermi level are averaged over about 0.1 eV, so beside a steep edge they take in its tail.", "The rest of the states lies in shells that aren't named, such as most elements' outer s, or in no orbital, as between the atoms. Most metals' empty p shells aren't projected on, so their neighbours' counts and shares take in part of that weight.", "The empty d shell of Sr is projected on for the shares, and not for the counts.", "The d shell of Sr is wide enough to take in part of the neighbours' states, so its weight at the Fermi level can be too high."], "structure": {"cell": {"a": 4.154, "b": 4.206, "c": 10.347}, "sites": [["Sr", "2a", 0, 0, 0], ["Cu", "2a", 0, 0, 0.3866], ["Cu", "2b", 0, 0.5, 0.7376], ["Ga", "2b", 0, 0.5, 0.2591], ["Si", "2a", 0, 0, 0.6199]], "relaxed_in": "r²SCAN", "starting_structure": "a calculated one from the Alexandria database"}, "values": {"filled_shells": {"Cu 3d": {"electrons_per_atom": 9.8, "centre_eV": -3.15, "lower_mark_eV": -3.9, "upper_mark_eV": -2.2}, "Ga 4s": {"electrons_per_atom": 1.3, "centre_eV": -6.53, "lower_mark_eV": -9.7, "upper_mark_eV": -1.6}, "Ga 4p": {"electrons_per_atom": 2.6, "centre_eV": -3.14, "lower_mark_eV": -7.5, "upper_mark_eV": -0.8}, "Si 3p": {"electrons_per_atom": 3.4, "centre_eV": -2.98, "lower_mark_eV": -6.1, "upper_mark_eV": -0.6}}, "states_at_the_fermi_level_per_eV_per_atom": 0.36, "mean_states_per_eV_per_atom_in_ranges_from_the_fermi_level": {"−1.5 to 0 eV": 0.41, "−0.3 to 0 eV": 0.39, "0 to 0.3 eV": 0.35, "0 to 1.5 eV": 0.32}, "shares_at_the_fermi_level_percent": {"Sr 4d": 28, "Si 3p": 20, "Ga 4p": 16, "Cu 3d": 10, "Ga 4s": 3, "the rest": 24}, "states_at_the_fermi_level_per_eV_per_atom_of_its_element": {"Sr 4d": 0.5, "Cu 3d": 0.089, "Ga 4s": 0.055, "Ga 4p": 0.28, "Si 3p": 0.35}}, "ground_state": {"method": "r²SCAN", "program": "our DFT code", "energy_above_hull_meV_per_atom": 82, "magnetic_order": "none"}, "notes_on_the_results": {"notes": ["Within 1.5 eV of the Fermi level the density of states, per eV and atom and averaged over about 0.1 eV, is highest (0.60) at the lower end of that range. Within 1.5 eV of the Fermi level it is lowest (0.25) at +1.20 eV."]}, "run_times": {"this_property": ["Our DFT code, r²SCAN single point with density of states, 2 runs (5 atoms, 9×9×9 k-mesh, 17×17×17 k-mesh for the density of states): 19 to 28 s each on 16 vCPUs (AMD EPYC).", "Of these, the runs added for the analysis of the shells used 5.1 vCPU-minutes.", "Of these, the runs added for the analysis of the Fermi level used 7.5 vCPU-minutes."]}}